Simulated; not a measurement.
{"material": "Au(111) on IrSi(011) (MnP structure)", "family": "metal films on silicides and a germanide", "design": {"metal": "Au(111)", "substrate": "IrSi(011)"}, "interface": "Au(111) on IrSi(011) (MnP structure)", "metal_structure": "fcc", "model": "A clean film on a clean face, at 0 K. It is strained to a common cell with at least six of its atoms to a layer, and never to a smaller one or a multiple of that, even where the two lattices match, so it usually meets the face at many different sites. The work of adhesion is the work to part them, or twice the metal's surface energy if that is less. The contact angle follows from it by the Young–Dupré equation.", "method": "r²SCAN+rVV10 with PAW at 450 eV, in the DFT code. The learned potential PET-MAD searched for the face's reconstruction and the film's placing, and DFT relaxed the lowest that it found, with the ceramic's lower half held and the film's outer layers rigid. There is no dipole correction. Each material's crystal and surface energy, and an insulator's band edges, were calculated once beforehand, and aren't among this design's timed runs.", "check_against_measurements": {"summary": "No measurement of wetting was found for these crystals, so the values are unchecked. On insulating oxides and halides, the same method's changes were 0.73 J/m² off, against 0.84 for predicting none.", "properties": {}}, "work_of_adhesion_J_per_m2": 2.43, "work_to_part_J_per_m2": 2.43, "work_to_part_before_sides_relax_J_per_m2": 2.65, "work_to_part_by_PET_MAD_J_per_m2": 1.67, "given_back_as_sides_relax_J_per_m2": {"film": 0.14, "ceramic": 0.08}, "contact_angle_degrees": 11, "metal_surface_energy_J_per_m2": 1.22, "ceramic_surface_energy_mean_of_both_faces_J_per_m2": 2.0, "first_layer_above_highest_ceramic_atom_angstrom": 1.89, "first_layer_to_nearest_ceramic_atom": {"Au–Si": {"least_angstrom": 2.37, "mean_angstrom": 2.64, "film_atoms": 16, "film_atoms_near_the_least": 11, "near_means_within_angstrom": 0.35}, "Au–Ir": {"least_angstrom": 2.82, "mean_angstrom": 3.01, "film_atoms": 16, "film_atoms_near_the_least": 13, "near_means_within_angstrom": 0.35}}, "in_the_top_angstrom_of_a_cell_of_the_bare_face": "2 Si and 4 Ir", "area_angstrom2": 117.1, "film_principal_strains": [0.0532, -0.0453], "angle_as_laid_between_film_shortest_in_plane_bond_and_face_shortest_repeat_degrees": 0.0, "k_mesh": [5, 1, 1], "crystals": ["IrSi is indexed in Pnma, with a = 5.536 Å, b = 3.232 Å, c = 6.268 Å, as DFT relaxed it. It started from the Crystallography Open Database's entry 1527672, which PET-MAD relaxed first."], "structure_relaxed_by_PET_MAD": {"cell_angstrom": [[5.536, 0.0, 0.0], [0.0, 21.156, 0.0], [0.0, 0.0, 27.341]], "elements": ["Si", "Si", "Si", "Si", "Si", "Si", "Ir", "Ir", "Ir", "Ir", "Ir", "Ir", "Ir", "Ir", "Ir", "Ir", "Ir", "Ir", "Si", "Si", "Si", "Si", "Si", "Si", "Si", "Si", "Si", "Si", "Si", "Si", "Ir", "Ir", "Ir", "Ir", "Ir", "Ir", "Ir", "Ir", "Ir", "Ir", "Ir", "Ir", "Si", "Si", "Si", "Si", "Si", "Si", "Si", "Si", "Si", "Si", "Si", "Si", "Ir", "Ir", "Ir", "Ir", "Ir", "Ir", "Ir", "Ir", "Ir", "Ir", "Ir", "Ir", "Si", "Si", "Si", "Si", "Si", "Si", "Au", "Au", "Au", "Au", "Au", "Au", "Au", "Au", "Au", "Au", "Au", "Au", "Au", "Au", "Au", "Au", "Au", "Au", "Au", "Au", "Au", "Au", "Au", "Au", "Au", "Au", "Au", "Au", "Au", "Au", "Au", "Au", "Au", "Au", "Au", "Au", "Au", "Au", "Au", "Au", "Au", "Au", "Au", "Au", "Au", "Au", "Au", "Au", "Au", "Au", "Au", "Au", "Au", "Au", "Au", "Au", "Au", "Au", "Au", "Au", "Au", "Au", "Au", "Au"], "positions_angstrom": [[4.542, 5.687, 5.501], [4.542, 12.739, 5.501], [4.542, 19.79, 5.501], [3.764, 2.162, 5.5], [3.764, 9.214, 5.5], [3.764, 16.265, 5.5], [0.044, 0.661, 6.12], [0.044, 7.713, 6.12], [0.044, 14.764, 6.12], [2.728, 4.188, 6.122], [2.728, 11.24, 6.122], [2.728, 18.292, 6.122], [5.46, 3.663, 6.328], [5.46, 10.715, 6.328], [5.46, 17.767, 6.328], [2.848, 0.137, 6.325], [2.848, 7.189, 6.325], [2.848, 14.241, 6.325], [1.053, 5.709, 6.996], [1.053, 12.761, 6.996], [1.053, 19.812, 6.996], [1.719, 2.183, 6.997], [1.719, 9.235, 6.997], [1.719, 16.287, 6.997], [4.516, 0.158, 8.15], [4.516, 7.21, 8.15], [4.516, 14.262, 8.15], [3.79, 3.684, 8.152], [3.79, 10.736, 8.152], [3.79, 17.788, 8.152], [0.01, 2.192, 8.902], [0.01, 9.244, 8.902], [0.01, 16.296, 8.902], [2.758, 5.718, 8.902], [2.758, 12.77, 8.902], [2.758, 19.822, 8.902], [5.529, 5.23, 9.11], [5.527, 12.282, 9.134], [5.525, 19.323, 9.125], [2.779, 1.699, 9.133], [2.779, 8.747, 9.133], [2.777, 15.806, 9.12], [1.048, 0.185, 9.912], [1.043, 7.239, 9.93], [1.03, 14.31, 9.909], [1.741, 3.735, 9.898], [1.73, 10.766, 9.924], [1.726, 17.818, 9.924], [3.814, 5.146, 11.028], [3.792, 12.177, 11.026], [3.772, 19.225, 11.038], [4.508, 1.59, 11.005], [4.516, 8.653, 11.045], [4.493, 15.712, 11.031], [0.06, 3.645, 11.682], [0.041, 10.688, 11.739], [0.012, 17.737, 11.746], [2.722, 0.11, 11.758], [2.756, 7.163, 11.763], [2.706, 14.228, 11.71], [5.545, 6.623, 11.954], [5.488, 13.672, 11.899], [5.487, 20.723, 11.891], [2.815, 3.083, 11.889], [2.804, 10.163, 11.926], [2.768, 17.209, 11.95], [0.982, 1.63, 12.598], [1.007, 8.678, 12.67], [0.999, 15.711, 12.679], [1.786, 5.126, 12.675], [1.772, 12.228, 12.626], [1.729, 19.248, 12.678], [5.455, 14.618, 14.65], [2.829, 32.785, 14.711], [5.661, 19.894, 14.671], [4.426, 17.339, 14.368], [8.279, 14.473, 14.551], [5.525, 32.988, 14.365], [5.443, 24.961, 14.527], [4.161, 22.398, 14.066], [8.461, 19.905, 14.715], [7.216, 17.171, 14.707], [5.405, 30.26, 14.792], [3.916, 27.579, 14.359], [8.266, 24.964, 14.659], [6.958, 22.452, 14.911], [8.219, 30.068, 14.583], [6.642, 27.579, 14.757], [6.934, 15.505, 17.046], [5.504, 34.008, 16.998], [6.996, 20.759, 17.159], [5.617, 18.122, 17.003], [4.162, 15.544, 17.004], [8.276, 34.092, 17.105], [6.939, 26.045, 17.088], [5.538, 23.479, 17.084], [4.239, 20.835, 17.048], [8.41, 18.158, 17.07], [6.881, 31.409, 17.047], [5.501, 28.698, 17.133], [4.171, 26.101, 16.965], [8.358, 23.441, 17.112], [4.098, 31.402, 17.032], [8.281, 28.693, 17.051], [8.333, 16.47, 19.474], [6.949, 13.825, 19.474], [8.333, 21.759, 19.474], [6.949, 19.114, 19.474], [5.565, 16.47, 19.474], [4.181, 13.825, 19.474], [8.333, 27.048, 19.474], [6.949, 24.403, 19.474], [5.565, 21.759, 19.474], [4.181, 19.114, 19.474], [8.333, 32.336, 19.474], [6.949, 29.692, 19.474], [5.565, 27.048, 19.474], [4.181, 24.403, 19.474], [5.565, 32.336, 19.474], [4.181, 29.692, 19.474], [5.565, 14.707, 21.841], [4.181, 33.218, 21.841], [5.565, 19.996, 21.841], [4.181, 17.351, 21.841], [8.333, 14.707, 21.841], [6.949, 33.218, 21.841], [5.565, 25.285, 21.841], [4.181, 22.64, 21.841], [8.333, 19.996, 21.841], [6.949, 17.351, 21.841], [5.565, 30.574, 21.841], [4.181, 27.929, 21.841], [8.333, 25.285, 21.841], [6.949, 22.64, 21.841], [8.333, 30.574, 21.841], [6.949, 27.929, 21.841]]}, "structure_relaxed_by_DFT": {"cell_angstrom": [[5.536, 0.0, 0.0], [0.0, 21.156, 0.0], [0.0, 0.0, 27.341]], "elements": ["Si", "Si", "Si", "Si", "Si", "Si", "Ir", "Ir", "Ir", "Ir", "Ir", "Ir", "Ir", "Ir", "Ir", "Ir", "Ir", "Ir", "Si", "Si", "Si", "Si", "Si", "Si", "Si", "Si", "Si", "Si", "Si", "Si", "Ir", "Ir", "Ir", "Ir", "Ir", "Ir", "Ir", "Ir", "Ir", "Ir", "Ir", "Ir", "Si", "Si", "Si", "Si", "Si", "Si", "Si", "Si", "Si", "Si", "Si", "Si", "Ir", "Ir", "Ir", "Ir", "Ir", "Ir", "Ir", "Ir", "Ir", "Ir", "Ir", "Ir", "Si", "Si", "Si", "Si", "Si", "Si", "Au", "Au", "Au", "Au", "Au", "Au", "Au", "Au", "Au", "Au", "Au", "Au", "Au", "Au", "Au", "Au", "Au", "Au", "Au", "Au", "Au", "Au", "Au", "Au", "Au", "Au", "Au", "Au", "Au", "Au", "Au", "Au", "Au", "Au", "Au", "Au", "Au", "Au", "Au", "Au", "Au", "Au", "Au", "Au", "Au", "Au", "Au", "Au", "Au", "Au", "Au", "Au", "Au", "Au", "Au", "Au", "Au", "Au", "Au", "Au", "Au", "Au", "Au", "Au"], "positions_angstrom": [[4.542, 5.687, 5.501], [4.542, 12.739, 5.501], [4.542, 19.79, 5.501], [3.764, 2.162, 5.5], [3.764, 9.214, 5.5], [3.764, 16.265, 5.5], [0.044, 0.661, 6.12], [0.044, 7.713, 6.12], [0.044, 14.764, 6.12], [2.728, 4.188, 6.122], [2.728, 11.24, 6.122], [2.728, 18.292, 6.122], [5.46, 3.663, 6.328], [5.46, 10.715, 6.328], [5.46, 17.767, 6.328], [2.848, 0.137, 6.325], [2.848, 7.189, 6.325], [2.848, 14.241, 6.325], [1.053, 5.709, 6.996], [1.053, 12.761, 6.996], [1.053, 19.812, 6.996], [1.719, 2.183, 6.997], [1.719, 9.235, 6.997], [1.719, 16.287, 6.997], [4.516, 0.158, 8.15], [4.516, 7.21, 8.15], [4.516, 14.262, 8.15], [3.79, 3.684, 8.152], [3.79, 10.736, 8.152], [3.79, 17.788, 8.152], [0.01, 2.192, 8.902], [0.01, 9.244, 8.902], [0.01, 16.296, 8.902], [2.758, 5.718, 8.902], [2.758, 12.77, 8.902], [2.758, 19.822, 8.902], [5.521, 5.242, 9.119], [5.52, 12.301, 9.148], [5.517, 19.338, 9.14], [2.782, 1.712, 9.159], [2.786, 8.756, 9.153], [2.783, 15.817, 9.129], [1.054, 0.192, 9.9], [1.056, 7.252, 9.902], [1.039, 14.32, 9.893], [1.731, 3.746, 9.874], [1.728, 10.787, 9.886], [1.711, 17.835, 9.896], [3.779, 5.167, 11.026], [3.775, 12.2, 11.021], [3.757, 19.257, 11.046], [4.51, 1.615, 11.003], [4.518, 8.661, 11.043], [4.518, 15.733, 11.031], [0.059, 3.687, 11.665], [0.044, 10.712, 11.7], [0.02, 17.784, 11.764], [2.713, 0.147, 11.792], [2.743, 7.2, 11.789], [2.701, 14.262, 11.708], [5.524, 6.629, 11.895], [5.478, 13.684, 11.882], [5.478, 20.756, 11.88], [2.816, 3.1, 11.863], [2.805, 10.178, 11.878], [2.778, 17.199, 11.886], [0.955, 1.679, 12.572], [0.991, 8.705, 12.624], [0.986, 15.736, 12.661], [1.783, 5.149, 12.66], [1.781, 12.245, 12.608], [1.734, 19.262, 12.64], [5.444, 14.587, 14.603], [2.792, 32.774, 14.689], [5.657, 19.856, 14.625], [4.437, 17.274, 14.355], [8.255, 14.44, 14.53], [5.482, 32.953, 14.31], [5.4, 24.927, 14.474], [4.112, 22.352, 14.187], [8.461, 19.828, 14.673], [7.227, 17.171, 14.633], [5.413, 30.225, 14.746], [3.893, 27.534, 14.324], [8.214, 24.922, 14.614], [6.905, 22.404, 14.866], [8.227, 30.055, 14.516], [6.615, 27.575, 14.704], [6.931, 15.504, 16.954], [5.514, 33.995, 16.92], [7.006, 20.736, 17.078], [5.634, 18.127, 16.949], [4.162, 15.55, 16.919], [8.29, 34.107, 17.045], [6.938, 26.032, 16.991], [5.521, 23.495, 17.006], [4.246, 20.856, 16.962], [8.432, 18.152, 16.996], [6.889, 31.407, 16.964], [5.498, 28.708, 17.059], [4.164, 26.12, 16.88], [8.343, 23.428, 17.027], [4.1, 31.418, 16.934], [8.28, 28.708, 16.979], [8.332, 16.471, 19.333], [6.948, 13.826, 19.333], [8.332, 21.76, 19.333], [6.948, 19.115, 19.333], [5.564, 16.471, 19.333], [4.18, 13.826, 19.333], [8.332, 27.049, 19.333], [6.948, 24.404, 19.333], [5.564, 21.76, 19.333], [4.18, 19.115, 19.333], [8.332, 32.338, 19.333], [6.948, 29.693, 19.333], [5.564, 27.049, 19.333], [4.18, 24.404, 19.333], [5.564, 32.338, 19.333], [4.18, 29.693, 19.333], [5.564, 14.708, 21.7], [4.18, 33.219, 21.7], [5.564, 19.997, 21.7], [4.18, 17.352, 21.7], [8.332, 14.708, 21.7], [6.948, 33.219, 21.7], [5.564, 25.286, 21.7], [4.18, 22.641, 21.7], [8.332, 19.997, 21.7], [6.948, 17.352, 21.7], [5.564, 30.575, 21.7], [4.18, 27.93, 21.7], [8.332, 25.286, 21.7], [6.948, 22.641, 21.7], [8.332, 30.575, 21.7], [6.948, 27.93, 21.7]]}, "run_times": ["search of a film's placings with PET-MAD (136 atoms): 99 s on 16 vCPUs (AMD EPYC).", "r²SCAN+rVV10 relaxation of a slab, 5 runs (64 to 136 atoms): 74 to 1,455 s each on 16 vCPUs (AMD EPYC, Intel Xeon)."]}